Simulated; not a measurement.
{"formula": "SrVGe3", "space_group": "P6_3/mmc", "property": "magnetocrystalline anisotropy and orbital moments", "method": {"name": "r²SCAN with spin–orbit coupling, in the projected form, by second variation, summed by tetrahedra, without the spins' canting", "program": "dft", "known_error": "On 20 ferromagnetic metals in our tests, given their measured structures and orders, it had the measured easy direction for 16 and the anisotropy constant within a factor of two for 10, but another order can reverse its sign. r²SCAN has no unique form for spins that can tilt. On 60 random magnets with small cells, in the DFT code but with smearing, older PAW data and coarser k-meshes, the spin–orbit part in its multicollinear form, which we trust less, differed from the projected form's by a median of 21%, and had the other sign for 6."}, "notes": ["The anisotropy is for 0 K, and includes the dipolar energy. We haven't tested the orbital moments against measurements."], "caution": "The crystal's structure or ground state is in some doubt; see the notes after the results.", "values": {"anisotropy_constant_MJ_per_m3": 0.026, "anisotropy_energy_meV_per_magnetic_atom": 0.016, "easy_axis": "[120]", "hard_axis": "a", "direction_is_clear_of_the_k_point_error": true, "orbital_moments_μB": {"spins along [120]": {"V": -0.017}, "spins along c": {"V": -0.013}}}, "structure": {"cell": {"a": 6.257, "c": 5.815}, "sites": [["Sr", "2c", "1/3", "2/3", 0.25], ["V", "2a", 0, 0, 0], ["Ge", "6h", 0.8052, 0.6104, 0.25]], "relaxed_in": "r²SCAN", "starting_structure": "a calculated one from the Alexandria database"}, "ground_state": {"method": "r²SCAN", "program": "dft", "energy_above_hull_meV_per_atom": 70, "magnetic_order": "antiferromagnetic"}, "notes_on_the_results": {"notes": ["In the calculated order, spins are opposed in all of the V–V pairs at 2.91 Å. The real crystal's pattern can be another.", "Spin–orbit coupling is added to the collinear state by second variation. In r²SCAN the spin moments within atomic spheres are V ±0.80 μB.", "The easiest direction is [120]. Spins along c cost 0.0158 meV per magnetic atom more, and along a, the hardest, 0.0261. The barrier between the first two is K = 0.0256 MJ/m³, to within about 0.0115 from the k-points and how they are summed. The order has less symmetry than the crystal, and this is for the domain whose spins are reversed by the shortest step along [110] and kept by that along a.", "In meV per magnetic atom, the energy along c less that along [120] is made of +0.0099 from spin–orbit coupling in second variation with smearing, +0.0010 from removing the smearing and +0.0049 from the dipolar fields between the atoms (without a sample's shape). Half the change in each element's spin–orbit energy is Sr +0.0000, V +0.0126, Ge −0.0048. That splits what two elements cause together equally between them, and would add up to the first part if second order were exact.", "Orbital moments are means over a site's atoms, projected on orthogonalised (Löwdin) atomic orbitals, in second variation, and positive where parallel to the atom's spin.", "The dipolar part is summed over the spin density of the run without spin–orbit coupling. It leaves out each atom's field on itself, taking an atom to be all the points that lie nearest to it. With touching spheres as the atoms, it would be +0.0052 meV per magnetic atom, in place of +0.0049.", "In its projected form, r²SCAN sees the spin density only along the direction that is being tested, so a tilt of the spins away from that direction has no exchange field. Symmetry lets the spins cant when they lie along some of these directions. The projected form leaves out the energy of that canting, which can exceed the whole anisotropy, and reverse its sign.", "The finest k-mesh has 864 points. The directions' energies are summed on it by tetrahedra, which have no smearing but converge more slowly with the k-mesh. The density, the spin and orbital moments and the elements' shares have a Gaussian smearing of 0.1 eV. The PAW data and the cutoff, of 429 eV, are the defaults of the DFT code.", "The remaining notes are on the crystal's structure and ground state.", "Only some starts reach its moments, and DFT often gives such a metal moments that the real one lacks, so this one's may not be real."]}, "run_times": {"this_property": ["r²SCAN single point (20 atoms, 108 k-points, spin-polarised): 18 s on 8 vCPUs (Intel Xeon).", "NumPy and SciPy, dipolar sum over the spin density: 6 s on 8 vCPUs (Intel Xeon).", "r²SCAN single point with force-theorem magnetic anisotropy, continued from the converged state (20 atoms, 108 k-points, 864-point k-mesh for the non-self-consistent bands, spin-polarised): 4.7 min on 8 vCPUs (Intel Xeon).", "Together these used 41 vCPU-minutes."]}}